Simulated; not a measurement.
{"series": "Capture at the (0/-1) level of H_i in bixbyite In₂O₃, alone and with a neighbouring defect", "what_changes": "the neighbour", "about": "These values are gathered from the members' own records, and the series may have further members that aren't given here. A pair of members is compared in the methods that have both. The methods disagree on it if two put it in opposite orders, each by more than any stated margin, and it's otherwise too close to tell if one is within that margin. Signs are counted likewise. A percentage is null where the mean size is within the margin. Agreement between methods doesn't show that they're right.", "quantities": [{"quantity": "the level above the valence band, in eV", "methods_and_checks": ["DFT, in supercells of 120 to 224 sites, with the screened hybrid HSE06, r²SCAN with 1/ε∞ of exact exchange (DD-r²SCAN), the middle-range hybrid HISS and plain r²SCAN. Each has its own band edges and its own curves, along the line between the two charges' minima. A small v is a vacancy. HSE06's levels passed their lab check, missing 55 measured ones, mostly in Si, Ge and GaN, by 0.13 eV on average (10% of the gap), while HISS's and r²SCAN's failed it. HSE06's differences within a host missed by 0.14 eV, nearly their own mean size, its only three in oxides were about 0.4 eV too shallow, and no gate oxide or silicon nitride was checked."], "members": [{"member": "C_O–H_i", "note": "0 is never the stable charge. Its own record has further notes.", "HSE06": 2.22, "DD-r²SCAN": 2.83, "HISS": 2.82, "r²SCAN": 1.62}, {"member": "H_i–O_i", "note": "0 is never the stable charge.", "DD-r²SCAN": 2.15, "HISS": 2.08, "r²SCAN": 0.97}]}, {"quantity": "the mean of the two charges' relaxation energies, in eV", "methods_and_checks": ["DFT, in supercells of 120 to 224 sites, with the screened hybrid HSE06, r²SCAN with 1/ε∞ of exact exchange (DD-r²SCAN), the middle-range hybrid HISS and plain r²SCAN. Each has its own band edges and its own curves, along the line between the two charges' minima. A small v is a vacancy. These missed their lab check: 20 in HSE06, mostly in GaN, were too large by 0.17 eV on average (53% of their mean), as an offset and not a factor, though changes within a host were good to 28%."], "members": [{"member": "C_O–H_i", "note": "0 is never the stable charge. Its own record has further notes.", "HSE06": 0.92, "DD-r²SCAN": 1.0, "HISS": 1.09, "r²SCAN": 0.78}, {"member": "H_i–O_i", "note": "0 is never the stable charge. r²SCAN's rests on an extended curve.", "HSE06": 1.21, "DD-r²SCAN": 1.35, "HISS": 1.47, "r²SCAN": 0.95}], "agreement": {"margin": 0.03, "all methods": {"on_each_member's_sign": {"agree": 2, "disagree": 0}, "on_each_pair's_order": {"agree": 1, "disagree": 0}}, "DD-r²SCAN against HSE06": {"on_each_member's_sign": {"agree": 2, "disagree": 0}, "on_each_pair's_order": {"agree": 1, "disagree": 0}, "mean_difference": 0.11, "mean_absolute_difference_as_percent_of_the_mean_size": 10.3, "mean_absolute_difference_in_changes_between_members_as_percent_of_their_mean_size": 20.7}, "HISS against HSE06": {"on_each_member's_sign": {"agree": 2, "disagree": 0}, "on_each_pair's_order": {"agree": 1, "disagree": 0}, "mean_difference": 0.215, "mean_absolute_difference_as_percent_of_the_mean_size": 20.2, "mean_absolute_difference_in_changes_between_members_as_percent_of_their_mean_size": 31.0}, "r²SCAN against HSE06": {"on_each_member's_sign": {"agree": 2, "disagree": 0}, "on_each_pair's_order": {"agree": 1, "disagree": 0}, "mean_difference": -0.2, "mean_absolute_difference_as_percent_of_the_mean_size": 18.8, "mean_absolute_difference_in_changes_between_members_as_percent_of_their_mean_size": 41.4}}}, {"quantity": "the classical barrier to capturing an electron, in eV, where the level is in the gap and the curves give one under 2.5", "methods_and_checks": ["DFT, in supercells of 120 to 224 sites, with the screened hybrid HSE06, r²SCAN with 1/ε∞ of exact exchange (DD-r²SCAN), the middle-range hybrid HISS and plain r²SCAN. Each has its own band edges and its own curves, along the line between the two charges' minima. A small v is a vacancy. These missed their lab check: half of 16 in HSE06 were 0.12 to 2.3 eV where the measured activation energy is under 0.09, so a high one doesn't show that the real capture is slow."], "members": [{"member": "C_O–H_i", "note": "0 is never the stable charge. Its own record has further notes.", "DD-r²SCAN": 0.05, "HISS": 0.07}, {"member": "H_i–O_i", "note": "0 is never the stable charge.", "HSE06": 0.02, "DD-r²SCAN": 0.0, "HISS": 0.0, "r²SCAN": 0.03}]}, {"quantity": "the classical barrier to capturing a hole, in eV, where the level is in the gap and the curves give one under 2.5", "methods_and_checks": ["DFT, in supercells of 120 to 224 sites, with the screened hybrid HSE06, r²SCAN with 1/ε∞ of exact exchange (DD-r²SCAN), the middle-range hybrid HISS and plain r²SCAN. Each has its own band edges and its own curves, along the line between the two charges' minima. A small v is a vacancy. These missed their lab check: half of 16 in HSE06 were 0.12 to 2.3 eV where the measured activation energy is under 0.09, so a high one doesn't show that the real capture is slow."], "members": [{"member": "C_O–H_i", "note": "0 is never the stable charge. Its own record has further notes. HSE06's, DD-r²SCAN's, HISS's and r²SCAN's rest on an extended curve."}, {"member": "H_i–O_i", "note": "0 is never the stable charge. HSE06's, DD-r²SCAN's, HISS's and r²SCAN's rest on an extended curve.", "HSE06": 0.09, "r²SCAN": 0.01}]}]}